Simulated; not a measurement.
{"property": "local vibrational modes of a defect", "host": "bulk 2H-WSe₂", "formula": "WSe2", "defect": "Cl on a site of Se paired with Cl on a site of Se", "symbol": "Cl_Se–Cl_Se", "charge": "0", "space_group_of_the_host": "P6_3/mmc", "series": ["Local modes of Cl on a site of Se paired with another defect, in bulk 2H-WSe₂", "Local modes of Cl_Se–Cl_Se in bulk 2H-WSe₂, by charge", "Local modes of Cl_Se–Cl_Se(0) across hosts"], "method": "Every value is calculated by DFT, and not measured, in the plane-wave PAW program VASP 6.6.1, and is in the meta-GGA r²SCAN unless it's under another method's name. The cell has 72 sites, on the measured lattice (Schutte et al., Journal of Solid State Chemistry, 1987, doi:10.1016/0022-4596(87)90057-0), with one mean-value k-point, a cutoff of 500 eV and the PAW files Cl_GW, Se_GW and W_sv_GW. Each run began with a rough one in PBEsol. The form and spin that it starts from were the lowest at this charge in HSE06, in a search of many sites, shapes and spins in our DFT code, on an earlier build, in which this charge is stable for some Fermi levels. That leaves out states whose carrier spreads into the host's bands. Such a search misses a lower form in about 4% of cases. r²SCAN relaxed that start, and moved each light atom (Cl#2 and Cl#1) by ±0.02 Å along three axes. The other force constants began as the perfect supercell's in r²SCAN, with guessed springs for new bonds. Those that a local mode needs were then calculated, by further moves along it, until at least 95% of it lay along calculated moves. That analysis is by our own code. To compare methods, the screened hybrid HSE06 and the GGAs PBEsol and RPBE were each set to relax the defect in that cell, and to move one light atom there along its stiffest axis. All keep that one lattice. Each method's own would change its values. There is no dispersion term, spin–orbit coupling, temperature or zero-point expansion of the lattice.", "lab_check": "For modes of heavier atoms, r²SCAN passed a check against 45 measured lines in semiconductors, with none in an oxide. It found no mode for one. Its harmonic values of the rest were 2.0% off on average and 9% at worst, and its changes between defects in one host were 8% off, with the right sign in 269 of the 270 that were over 3%. HSE06 was about 2% off, and PBEsol and RPBE 3 to 4% too low. Over both H and heavier atoms, 45 isotope shifts were 4.6% off. Most of the measured lines were read in abstracts, reviews and tables, and no mode in a gap of the host's bands was among them.", "known_error": "In 95 defects in oxides, nitrides and other crystals with wide gaps, a cell of about twice this size changed local modes by 0.5% on average and 2.6% at most, but for one that relaxed otherwise. A 2×2×2 k-mesh changed those of about 120 defects by 0.2% on average and 3% at most. Harder PAW files at 950 eV changed 115 defects' modes by 0.5% on average and 7% at most. Moving every atom changed three defects' by at most 0.2%. A mode near a band's edge can count as local in one cell and not in another, and one can be missed if it's weakly localised, above all in a gap, or if it lies mostly on a displaced neighbour. Under 1,000 cm⁻¹ HSE06's values, which come from its forces, are now and then rough. ", "definitions": "A local mode here lies outside the perfect crystal's phonon bands (over 1% above their top, or in a gap and 2.5% clear of them), and has at least 30% of its kinetic energy on the light atoms and their neighbours. The defect's other atoms may have modes of their own, which are given apart, and only where they were calculated and lie over 2% above the bands. The point group is that of the atoms within about 3 Å of the defect, to 0.05 Å. Modes that it makes degenerate are given as one, at their mean, since the cell's shape and its k-points can split them, and can lower the point group too. Wavenumbers are harmonic unless they're called anharmonic, and are for each element's commonest isotope. Whether a mode shows in infrared absorption or Raman scattering isn't calculated. A light atom's force constants and own wavenumbers are with every other atom held, along its three principal axes, and aren't lines of a spectrum. Its quartiles are those of the wavenumbers among which its kinetic energy along that axis is shared once all atoms move. Inside the host's bands these are rough, since they rest mostly on the perfect crystal's force constants, and are no sharp lines. A small v is a vacancy.", "notes": ["In the search r²SCAN preferred a somewhat different structure, so in r²SCAN this one may be metastable."], "structure_in_r²SCAN": {"shape": "One Cl lies on a 3-fold site of Se, with 3 W at 2.52 to 2.53 Å and 3 Se at 3.24 Å. One Cl lies on a 3-fold site of Se, with 3 W at 2.52 Å and 4 Se at 3.24 to 3.25 Å. Those two atoms are 3.77 Å apart.", "point_group": "D3h", "atoms_Å": {"Cl#1": "0.000 0.000 0.000", "Cl#2": "0.004 -0.001 -3.766", "W#3": "-1.446 -0.837 -1.881", "W#4": "0.010 1.679 -1.883", "W#5": "1.463 -0.836 -1.884"}, "largest_force_left_eV/Å": 0.004}, "electrons_in_r²SCAN": {"net_spin_μB": 0, "least_gap_within_one_spin_at_the_k_point_eV": 0.74, "energies_of_other_net_spins_above_it_unrelaxed_eV": {"2 μB": 0.59}}, "top_of_the_host's_phonon_bands_in_r²SCAN": "313 cm⁻¹, from the force constants of a perfect cell of 120 sites. Those lack the long-range field of the longest longitudinal optical waves, which may lie higher, or in a gap. Without that field a gap among the optical bands can also close, and a mode in it then isn't listed.", "local_modes": "In r²SCAN none was found about Cl#2 and Cl#1, whose motion is shared among the host's own modes, or only weakly localised.", "light_atoms_in_r²SCAN": [{"atom": "Cl#2", "neighbours_Å": {"W#3": 2.52, "W#4": 2.523, "W#5": 2.523}, "principal_axes": [{"axis": "-0.02 -0.01 1.00", "force_constant_eV/Å²": 7.49, "own_wavenumber_cm⁻¹": 241, "quartiles_cm⁻¹": [220, 260, 270]}, {"axis": "0.60 0.80 0.02", "force_constant_eV/Å²": 5.58, "own_wavenumber_cm⁻¹": 208, "quartiles_cm⁻¹": [190, 210, 230]}, {"axis": "0.80 -0.60 0.01", "force_constant_eV/Å²": 5.5, "own_wavenumber_cm⁻¹": 207, "quartiles_cm⁻¹": [190, 210, 230]}]}, {"atom": "Cl#1", "neighbours_Å": {"W#3": 2.516, "W#4": 2.522, "W#5": 2.527}, "principal_axes": [{"axis": "0.08 0.01 1.00", "force_constant_eV/Å²": 7.53, "own_wavenumber_cm⁻¹": 242, "quartiles_cm⁻¹": [220, 260, 270]}, {"axis": "0.67 0.74 -0.06", "force_constant_eV/Å²": 5.63, "own_wavenumber_cm⁻¹": 209, "quartiles_cm⁻¹": [200, 210, 230]}, {"axis": "0.74 -0.67 -0.05", "force_constant_eV/Å²": 5.47, "own_wavenumber_cm⁻¹": 206, "quartiles_cm⁻¹": [190, 210, 230]}]}], "own_wavenumber_of_Cl#1_along_its_stiffest_axis": {"by_method_cm⁻¹": {"r²SCAN": 242, "HSE06": 252, "PBEsol": 242, "RPBE": 231}, "methods'_range_as_%_of_their_mean": 8.7}, "bonds_by_method_Å": {"mean from Cl#2 to W#3, W#4 and W#5": {"r²SCAN": 2.522, "HSE06": 2.5, "PBEsol": 2.501, "RPBE": 2.538}, "mean from Cl#1 to W#3, W#4 and W#5": {"r²SCAN": 2.522, "HSE06": 2.5, "PBEsol": 2.5, "RPBE": 2.537}}, "host_crystal": {"primitive_cell_Å": ["3.2820 0.0000 0.0000", "-1.6410 2.8423 0.0000", "0.0000 0.0000 12.9600"], "supercell_matrices": {"72 sites": [[-2, 2, 0], [-4, -2, 0], [1, 0, 1]]}}, "run_times": ["r²SCAN relaxation, force constants and local modes, in VASP, in the small cell (72 atoms): 997 s on 32 vCPUs (AMD EPYC).", "HSE06 relaxation and displacements, in VASP, in the small cell (72 atoms): 3,362 s on 32 vCPUs (Intel Xeon).", "PBEsol relaxation and displacements, in VASP, in the small cell (72 atoms): 427 s on 16 vCPUs (AMD EPYC).", "RPBE relaxation and displacements, in VASP, in the small cell (72 atoms): 442 s on 16 vCPUs (Intel Xeon).", "r²SCAN single point at another spin, in VASP, in the small cell (72 atoms): 186 s on 32 vCPUs (AMD EPYC)."]}